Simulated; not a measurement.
{"formula": "BaO", "space_group": "P6_3/mmc", "property": "infrared spectrum", "method": {"name": "r²SCAN, from the harmonic vibrations at Γ and the Born charges", "program": "dft", "known_error": "In our tests of r²SCAN on 200 measured infrared and Raman lines of 41 crystals, half of the frequencies were within 1.6% and nine in ten within 7%, soft ones worst, but no intensity was compared with a measurement."}, "notes": ["By symmetry, the optical modes are 7A1g + 7E1g + 8E2g, seen in Raman spectra alone; 8A2u + 8E1u, seen in infrared spectra alone; and 8B1g + 8B2u + 8E2u, seen in neither.", "Only a few kinds of bond are examined in naming a mode's motion, so it may also stretch others.", "The lines are at their harmonic, transverse frequencies. Stability away from Γ wasn't calculated. Intensities are areas, averaged over directions and for a mole of the formula as it's written. A relative one has the largest as 100, and is null where symmetry forbids the line. Brackets give the direction of the field that is absorbed. Only the main shares of the kinetic energy are given.", "The remaining notes are on the crystal's structure and ground state.", "The gap in r²SCAN is typically 20 to 30% too narrow, by our tests."], "caution": "Some of these results are doubtful; see the notes after them.", "structure": {"cell": {"a": 3.865, "c": 52.048}, "sites": [["Ba", "2a", 0, 0, 0], ["Ba", "2c", "1/3", "2/3", 0.25], ["Ba", "4e", 0, 0, 0.1252], ["Ba", "4f", "1/3", "2/3", 0.0626], ["Ba", "4f", "1/3", "2/3", 0.6874], ["O", "4e", 0, 0, 0.2184], ["O", "4f", "1/3", "2/3", 0.1563], ["O", "4f", "1/3", "2/3", 0.531], ["O", "4f", "1/3", "2/3", 0.5942]], "relaxed_in": "r²SCAN", "starting_structure": "a calculated one from the Materials Project"}, "values": {"infrared_active_lines": 16, "strongest_line_cm-1": 149, "its_intensity_km_per_mol": 725, "total_intensity_km_per_mol": 1453, "highest_polar_longitudinal_frequency_cm-1": 417, "lines": [{"frequency_cm-1": 13, "symmetry": "E2g", "relative_intensity": null, "raman_active": true, "kinetic_energy": "Ba 90%"}, {"frequency_cm-1": 14, "symmetry": "E2u", "relative_intensity": null, "raman_active": false, "kinetic_energy": "Ba 90%"}, {"frequency_cm-1": 25, "symmetry": "E1g", "relative_intensity": null, "raman_active": true, "kinetic_energy": "Ba 91%"}, {"frequency_cm-1": 27, "symmetry": "E1u (⊥ c)", "relative_intensity": 0, "raman_active": false, "kinetic_energy": "Ba 91%"}, {"frequency_cm-1": 31, "symmetry": "B2u", "relative_intensity": null, "raman_active": false, "kinetic_energy": "Ba 90%"}, {"frequency_cm-1": 31, "symmetry": "B1g", "relative_intensity": null, "raman_active": false, "kinetic_energy": "Ba 90%"}, {"frequency_cm-1": 34, "symmetry": "E2u", "relative_intensity": null, "raman_active": false, "kinetic_energy": "Ba 93%"}, {"frequency_cm-1": 43, "symmetry": "E2g", "relative_intensity": null, "raman_active": true, "kinetic_energy": "Ba 95%"}, {"frequency_cm-1": 47, "symmetry": "E1u (⊥ c)", "relative_intensity": 0, "raman_active": false, "kinetic_energy": "Ba 97%"}, {"frequency_cm-1": 50, "symmetry": "E1g", "relative_intensity": null, "raman_active": true, "kinetic_energy": "Ba 97%"}, {"frequency_cm-1": 53, "symmetry": "E2u", "relative_intensity": null, "raman_active": false, "kinetic_energy": "Ba 98%"}, {"frequency_cm-1": 60, "symmetry": "E2g", "relative_intensity": null, "raman_active": true, "kinetic_energy": "Ba 97%"}, {"frequency_cm-1": 60, "symmetry": "A2u (∥ c)", "relative_intensity": 0, "raman_active": false, "kinetic_energy": "Ba 91%"}, {"frequency_cm-1": 61, "symmetry": "A1g", "relative_intensity": null, "raman_active": true, "kinetic_energy": "Ba 91%"}, {"frequency_cm-1": 61, "symmetry": "E1g", "relative_intensity": null, "raman_active": true, "kinetic_energy": "Ba 98%"}, {"frequency_cm-1": 62, "symmetry": "E1u (⊥ c)", "relative_intensity": 3, "raman_active": false, "kinetic_energy": "Ba 98%"}, {"frequency_cm-1": 64, "symmetry": "E2g", "relative_intensity": null, "raman_active": true, "kinetic_energy": "Ba 99%"}, {"frequency_cm-1": 64, "symmetry": "E2u", "relative_intensity": null, "raman_active": false, "kinetic_energy": "Ba 98%"}, {"frequency_cm-1": 65, "symmetry": "E1u (⊥ c)", "relative_intensity": 0, "raman_active": false, "kinetic_energy": "Ba 99%"}, {"frequency_cm-1": 88, "symmetry": "B1g", "relative_intensity": null, "raman_active": false, "kinetic_energy": "Ba 92%"}, {"frequency_cm-1": 90, "symmetry": "B2u", "relative_intensity": null, "raman_active": false, "kinetic_energy": "Ba 92%"}, {"frequency_cm-1": 113, "symmetry": "A1g", "relative_intensity": null, "raman_active": true, "kinetic_energy": "Ba 94%"}, {"frequency_cm-1": 114, "symmetry": "A2u (∥ c)", "relative_intensity": 0, "raman_active": false, "kinetic_energy": "Ba 94%"}, {"frequency_cm-1": 121, "symmetry": "A2u (∥ c)", "relative_intensity": 72, "raman_active": false, "kinetic_energy": "O 90%", "motion": "stretches Ba–O"}, {"frequency_cm-1": 124, "symmetry": "E2u", "relative_intensity": null, "raman_active": false, "kinetic_energy": "O 93%", "motion": "stretches Ba–O"}, {"frequency_cm-1": 127, "symmetry": "E1g", "relative_intensity": null, "raman_active": true, "kinetic_energy": "O 92%", "motion": "stretches Ba–O"}, {"frequency_cm-1": 130, "symmetry": "E1u (⊥ c)", "relative_intensity": 18, "raman_active": false, "kinetic_energy": "O 92%", "motion": "stretches Ba–O"}, {"frequency_cm-1": 134, "symmetry": "B1g", "relative_intensity": null, "raman_active": false, "kinetic_energy": "Ba 96%"}, {"frequency_cm-1": 136, "symmetry": "B2u", "relative_intensity": null, "raman_active": false, "kinetic_energy": "Ba 96%"}, {"frequency_cm-1": 136, "symmetry": "E2g", "relative_intensity": null, "raman_active": true, "kinetic_energy": "O 90%", "motion": "stretches Ba–O"}, {"frequency_cm-1": 143, "symmetry": "E2u", "relative_intensity": null, "raman_active": false, "kinetic_energy": "O 93%", "motion": "stretches Ba–O"}, {"frequency_cm-1": 149, "symmetry": "E1u (⊥ c)", "relative_intensity": 100, "raman_active": false, "kinetic_energy": "O 89%", "motion": "stretches Ba–O"}, {"frequency_cm-1": 151, "symmetry": "A2u (∥ c)", "relative_intensity": 0, "raman_active": false, "kinetic_energy": "Ba 98%"}, {"frequency_cm-1": 151, "symmetry": "A1g", "relative_intensity": null, "raman_active": true, "kinetic_energy": "Ba 98%"}, {"frequency_cm-1": 161, "symmetry": "B2u", "relative_intensity": null, "raman_active": false, "kinetic_energy": "Ba 99%"}, {"frequency_cm-1": 161, "symmetry": "B1g", "relative_intensity": null, "raman_active": false, "kinetic_energy": "Ba 99%"}, {"frequency_cm-1": 164, "symmetry": "E1g", "relative_intensity": null, "raman_active": true, "kinetic_energy": "O 98%", "motion": "stretches Ba–O"}, {"frequency_cm-1": 164, "symmetry": "A2u (∥ c)", "relative_intensity": 0, "raman_active": false, "kinetic_energy": "Ba 100%"}, {"frequency_cm-1": 171, "symmetry": "E2u", "relative_intensity": null, "raman_active": false, "kinetic_energy": "O 95%", "motion": "stretches Ba–O"}, {"frequency_cm-1": 176, "symmetry": "E2g", "relative_intensity": null, "raman_active": true, "kinetic_energy": "O 96%", "motion": "stretches Ba–O"}, {"frequency_cm-1": 181, "symmetry": "E1u (⊥ c)", "relative_intensity": 1, "raman_active": false, "kinetic_energy": "O 94%", "motion": "stretches Ba–O"}, {"frequency_cm-1": 195, "symmetry": "E1g", "relative_intensity": null, "raman_active": true, "kinetic_energy": "O 99%", "motion": "stretches Ba–O"}, {"frequency_cm-1": 198, "symmetry": "E2g", "relative_intensity": null, "raman_active": true, "kinetic_energy": "O 97%", "motion": "stretches Ba–O"}, {"frequency_cm-1": 205, "symmetry": "E2u", "relative_intensity": null, "raman_active": false, "kinetic_energy": "O 99%", "motion": "stretches Ba–O"}, {"frequency_cm-1": 207, "symmetry": "E1g", "relative_intensity": null, "raman_active": true, "kinetic_energy": "O 98%", "motion": "stretches Ba–O"}, {"frequency_cm-1": 209, "symmetry": "E1u (⊥ c)", "relative_intensity": 5, "raman_active": false, "kinetic_energy": "O 98%", "motion": "stretches Ba–O"}, {"frequency_cm-1": 210, "symmetry": "E2g", "relative_intensity": null, "raman_active": true, "kinetic_energy": "O 98%", "motion": "stretches Ba–O"}, {"frequency_cm-1": 401, "symmetry": "B1g", "relative_intensity": null, "raman_active": false, "kinetic_energy": "O 96%", "motion": "stretches Ba–O"}, {"frequency_cm-1": 402, "symmetry": "A2u (∥ c)", "relative_intensity": 0, "raman_active": false, "kinetic_energy": "O 97%", "motion": "stretches Ba–O"}, {"frequency_cm-1": 402, "symmetry": "A1g", "relative_intensity": null, "raman_active": true, "kinetic_energy": "O 96%", "motion": "stretches Ba–O"}, {"frequency_cm-1": 402, "symmetry": "B2u", "relative_intensity": null, "raman_active": false, "kinetic_energy": "O 98%", "motion": "stretches Ba–O"}, {"frequency_cm-1": 405, "symmetry": "B1g", "relative_intensity": null, "raman_active": false, "kinetic_energy": "O 94%", "motion": "stretches Ba–O"}, {"frequency_cm-1": 405, "symmetry": "A1g", "relative_intensity": null, "raman_active": true, "kinetic_energy": "O 97%", "motion": "stretches Ba–O"}, {"frequency_cm-1": 408, "symmetry": "A2u (∥ c)", "relative_intensity": 0, "raman_active": false, "kinetic_energy": "O 92%", "motion": "stretches Ba–O"}, {"frequency_cm-1": 409, "symmetry": "B1g", "relative_intensity": null, "raman_active": false, "kinetic_energy": "O 94%", "motion": "stretches Ba–O"}, {"frequency_cm-1": 410, "symmetry": "B2u", "relative_intensity": null, "raman_active": false, "kinetic_energy": "O 92%", "motion": "stretches Ba–O"}, {"frequency_cm-1": 413, "symmetry": "A1g", "relative_intensity": null, "raman_active": true, "kinetic_energy": "O 97%", "motion": "stretches Ba–O"}, {"frequency_cm-1": 415, "symmetry": "B1g", "relative_intensity": null, "raman_active": false, "kinetic_energy": "O 92%", "motion": "stretches Ba–O"}, {"frequency_cm-1": 415, "symmetry": "B2u", "relative_intensity": null, "raman_active": false, "kinetic_energy": "O 95%", "motion": "stretches Ba–O"}, {"frequency_cm-1": 417, "symmetry": "A1g", "relative_intensity": null, "raman_active": true, "kinetic_energy": "O 93%", "motion": "stretches Ba–O"}, {"frequency_cm-1": 417, "symmetry": "A2u (∥ c)", "relative_intensity": 0, "raman_active": false, "kinetic_energy": "O 94%", "motion": "stretches Ba–O"}, {"frequency_cm-1": 418, "symmetry": "B2u", "relative_intensity": null, "raman_active": false, "kinetic_energy": "O 93%", "motion": "stretches Ba–O"}]}, "measured": ["Measured on BaO (Fm-3m): zone-centre LO phonon 440 cm⁻¹.", "Measured on BaO (cubic, Fm-3m): zone-centre LO phonon 425 cm⁻¹.", "Measured on BaO (rock salt, Fm-3m): zone-centre LO phonon 13.02 THz (300 K, inelastic neutron scattering)."], "ground_state": {"method": "r²SCAN", "program": "dft", "energy_above_hull_meV_per_atom": 10, "magnetic_order": "none"}, "notes_on_the_results": {"notes": ["The Born charges, as means over directions and each element's atoms, are 2.67 for Ba and −2.67 for O.", "The lowest vibration at Γ, at 13 cm⁻¹, is too near zero to tell whether the crystal would distort.", "The remaining notes are on the crystal's structure and ground state.", "The crystal's relaxation began in space group Cmcm with 32 atoms in the primitive cell, and ended within 0.03 Å of the higher symmetry of space group P6_3/mmc.", "The crystal lies 10 meV per atom above another structure of this formula, a measured one (COD 9008599) in space group Fm-3m."]}, "run_times": {"this_property": ["r²SCAN DFPT Γ-point phonons, permittivity and Born charges with their ground state (32 atoms, 49 k-points, further k-points of its own for the field's response): 5.0 min on 16 vCPUs (Intel Xeon)."]}}